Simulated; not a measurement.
{"material": "Zr on AlGaN₂(10-10)", "family": "contacts to nitride semiconductors", "design": {"semiconductor": "AlGaN2", "face": "(10-10)", "contact": "Zr"}, "name": "Zr on AlGaN₂(10-10)", "semiconductor": "AlGaN2", "semiconductor_face": "(10-10)", "contact": "Zr", "contact_structure": "hcp", "contact_space_group": "P6_3/mmc", "spin": "none, so any magnetic order is left out", "terminating_element": null, "segregated_element": null, "method": "Periodic cells of alternating semiconductor and contact, each with two interfaces and its own orientation of the contact, which takes the strain. The learned potential PET-MAD chose each cell's endings and arrangement. Our DFT code then relaxed all but the semiconductor's middle in r²SCAN (PAW, 480 eV). A barrier joins r²SCAN's Fermi level to the bulk's HSE06 band edges through the electrostatic potential in that middle, with spin–orbit coupling in the valence edge. It is the named face's, and the interface energy is the mean of that face's and the opposite one's. The interface energy is against the bulk semiconductor and the strained contact, whose strain energy is the learned potential's, at the chemical potentials given, which are in the middle of any range that is left free, and against the pure element for any added atoms. That with no reservoir has each cell at the potentials that favour it least, of those that the two crystals allow with the difference between the two mixed elements held as given. A relaxation has settled once its forces are under 0.12 eV/Å and the next step promises under 0.03 eV, or once they are under 0.35 eV/Å and two steps have gained under 0.03 eV.", "check_against_measurements": {"summary": "This method failed its comparison with measurements on such contacts. Against published electron barriers of 13 contacts on GaN and AlN, it was 1.16 eV off (root mean square), though studies of n-type and p-type layers differ by more than that among themselves. Within one study, the difference between two contacts was 1.00 eV off, which is worse than the 0.42 eV of predicting none. AlGaN₂, BN, most compounds and interface energies are unchecked. That comparison came before the search was made to favour stoichiometric faces, and a rerun of most of its cases was still worse than predicting none. The calculated gaps of GaN and AlN are 3.15 and 5.61 eV, against a measured 3.43 (Liu et al., MRS Proceedings) and 6.02 (Physical Review B 82, 075208, 2010). So these values are this method's, and aren't known to be a real contact's.", "properties": {}}, "notes": ["this face is nonpolar, but the ordered crystal's two sides differ, so the barrier is one side's, and is rough, as the potential's slope in the semiconductor's middle is followed in a straight line to the face", "every interface is clean and at 0 K; the search lets the outer 3 to 4 Å of each crystal mix, which for a reactive metal can take up most or all of the contact, as that may be only 11 Å thick", "the search is short and can miss the lowest arrangement, and the barriers have no image lowering or band bending", "the k-mesh is shifted to leave out the zone's centre, so states at a band's very edge aren't sampled; a negative barrier means that the Fermi level lies in the band, and its size is rough", "VASP supplied the band edges' small steps from the k-mesh to the true extrema, and the spin–orbit shift", "the two mixed elements' chemical potentials differ as the energies of formation of AlN and GaN do, or as nearly as the contact allows", "in choosing the cells, any more or less N than a stoichiometric face has was priced at whichever end of the semiconductor's range of chemical potentials favours it least", "AlGaN₂ is an ordered crystal, which stands for the alloy with equal parts"], "caution": "Some of these results are doubtful; see the notes after them.", "electron_barrier_eV": 1.73, "hole_barrier_eV": 2.46, "hse06_band_gap_eV": 4.18, "interface_energy_J_per_m2": -1.92, "interface_energy_with_no_reservoir_J_per_m2": -1.27, "values_are": "means over the cells", "cells_without_a_result": 0, "barrier_standard_error_eV": 0.27, "barrier_standard_error_is": "from the 0.27 eV by which such a contact's cells usually scatter", "chemical_potentials_against_the_elements_eV": {"Al": -2.6, "Ga": -0.65, "N": -0.65, "Zr": 0.0}, "cells": [{"contact_face": "(10-10)", "contact_strains_percent": [-1.1, -3.0], "area_angstrom2": 32.1, "formula": "Al16Ga18N38Zr18", "electron_barrier_eV": 1.73, "hole_barrier_eV": 2.46, "interface_energy_J_per_m2": -1.92, "rough_electron_barrier_at_the_opposite_face_eV": 1.21, "k_mesh": [6, 6, 1], "largest_force_eV_per_angstrom": 0.106, "relaxation_settled": true, "thickest_mixed_layer_angstrom": 1.1, "contact_atoms": 18, "contact_atoms_over_3.6_angstrom_from_the_semiconductors": 9, "structure_from_the_learned_potential": {"lattice_angstrom": [[3.145, 5.098, 0.0], [-3.145, 5.098, 0.0], [0.044, 5.029, 36.997]], "species": ["Zr", "Zr", "Zr", "Zr", "Zr", "Zr", "N", "N", "Ga", "Ga", "N", "N", "N", "N", "Al", "Al", "N", "N", "Ga", "Ga", "Al", "N", "Al", "N", "Ga", "N", "Ga", "N", "Al", "N", "Al", "N", "Ga", "N", "Ga", "N", "Al", "N", "Al", "N", "Ga", "N", "Ga", "N", "Al", "N", "Al", "N", "Ga", "N", "Ga", "N", "Al", "N", "Al", "N", "Ga", "N", "Ga", "N", "Al", "Al", "N", "N", "N", "N", "Ga", "Ga", "Al", "Al", "N", "N", "N", "N", "Ga", "Ga", "N", "Zr", "Zr", "N", "Zr", "Zr", "Zr", "Zr", "Zr", "Zr", "Zr", "Zr", "Zr", "Zr"], "cartesian_positions_angstrom": [[-0.008, 0.351, -14.828], [-0.007, 5.448, -14.833], [1.57, 2.892, -13.455], [-1.576, 2.892, -13.457], [0.0, 0.181, -11.723], [0.0, 5.276, -11.721], [-0.002, 8.167, -11.575], [-0.002, 3.068, -11.575], [-1.573, 7.688, -10.452], [1.571, 7.688, -10.453], [-1.573, 5.714, -10.388], [1.573, 5.714, -10.388], [-1.573, 3.215, -8.667], [1.572, 3.216, -8.667], [-1.572, 5.108, -8.592], [1.574, 5.108, -8.592], [0.0, 5.678, -7.71], [0.0, 0.58, -7.71], [-0.0, 7.635, -7.718], [-0.0, 2.538, -7.718], [0.001, 5.106, -5.88], [-0.0, 3.213, -5.927], [0.001, 0.008, -5.88], [-0.0, 8.31, -5.927], [-1.573, 2.55, -4.994], [1.573, 5.681, -4.994], [1.573, 2.55, -4.994], [-1.573, 5.681, -4.994], [1.573, 5.109, -3.178], [1.573, 3.217, -3.178], [-1.573, 5.109, -3.178], [-1.573, 3.217, -3.178], [0.0, 2.55, -2.27], [0.0, 0.584, -2.27], [0.0, 7.647, -2.27], [0.0, 5.681, -2.27], [0.0, 0.012, -0.454], [0.0, 8.314, -0.454], [0.0, 5.109, -0.454], [0.0, 3.217, -0.454], [1.573, 2.55, 0.454], [-1.573, 5.681, 0.454], [-1.573, 2.55, 0.454], [1.573, 5.681, 0.454], [-1.573, 5.109, 2.27], [-1.573, 3.217, 2.27], [1.573, 5.109, 2.27], [1.573, 3.217, 2.27], [0.0, 7.647, 3.178], [0.0, 5.681, 3.178], [0.0, 2.55, 3.178], [0.0, 0.584, 3.178], [0.0, 5.109, 4.994], [0.0, 3.217, 4.994], [0.0, 0.012, 4.994], [0.0, 8.314, 4.994], [-1.572, 2.555, 5.903], [1.572, 5.689, 5.898], [1.573, 2.552, 5.895], [-1.573, 5.684, 5.9], [1.572, 5.116, 7.692], [-1.571, 5.106, 7.696], [1.573, 3.222, 7.727], [-1.573, 3.212, 7.749], [0.002, 0.592, 8.593], [-0.002, 5.685, 8.603], [-0.016, 7.646, 8.634], [0.017, 2.554, 8.636], [-0.004, 10.216, 10.367], [0.006, 5.117, 10.386], [-0.036, 8.326, 10.488], [0.035, 3.229, 10.491], [1.577, 5.732, 11.244], [-1.575, 5.692, 11.267], [1.572, 7.694, 11.294], [1.571, 2.628, 11.574], [-1.576, 2.882, 13.266], [-1.693, 5.146, 13.291], [1.701, 5.601, 13.361], [-0.016, 5.375, 14.436], [-0.077, 7.768, 14.652], [0.06, 3.008, 14.662], [0.053, 0.292, 16.388], [0.059, 5.392, 16.589], [1.613, 2.839, 17.64], [-1.531, 2.837, 17.557], [-1.562, 5.371, 19.371], [1.644, 5.4, 19.373], [0.046, 2.847, 20.592], [0.034, 7.914, 20.591]]}, "structure_relaxed_in_r2scan": {"lattice_angstrom": [[3.145, 5.098, 0.0], [-3.145, 5.098, 0.0], [0.006, 5.0, 36.81]], "species": ["Zr", "Zr", "Zr", "Zr", "Zr", "Zr", "N", "N", "Ga", "Ga", "N", "N", "N", "N", "Al", "Al", "N", "N", "Ga", "Ga", "Al", "N", "Al", "N", "Ga", "N", "Ga", "N", "Al", "N", "Al", "N", "Ga", "N", "Ga", "N", "Al", "N", "Al", "N", "Ga", "N", "Ga", "N", "Al", "N", "Al", "N", "Ga", "N", "Ga", "N", "Al", "N", "Al", "N", "Ga", "N", "Ga", "N", "Al", "Al", "N", "N", "N", "N", "Ga", "Ga", "Al", "Al", "N", "N", "N", "N", "Ga", "Ga", "N", "Zr", "Zr", "N", "Zr", "Zr", "Zr", "Zr", "Zr", "Zr", "Zr", "Zr", "Zr", "Zr"], "cartesian_positions_angstrom": [[-0.0, 0.389, -14.701], [-0.001, 5.487, -14.716], [1.572, 2.912, -13.386], [-1.572, 2.911, -13.383], [-0.002, 0.261, -11.778], [-0.0, 5.367, -11.787], [-0.001, 8.142, -11.578], [-0.002, 3.05, -11.579], [-1.575, 7.67, -10.457], [1.573, 7.671, -10.456], [-1.573, 5.712, -10.368], [1.571, 5.713, -10.368], [-1.573, 3.219, -8.65], [1.572, 3.219, -8.65], [-1.573, 5.112, -8.615], [1.572, 5.112, -8.615], [-0.0, 5.683, -7.698], [-0.0, 0.586, -7.698], [-0.0, 7.638, -7.73], [-0.0, 2.54, -7.73], [-0.0, 5.108, -5.897], [-0.0, 3.211, -5.912], [-0.0, 0.01, -5.897], [-0.0, 8.308, -5.912], [-1.573, 2.55, -4.994], [1.573, 5.681, -4.994], [1.573, 2.55, -4.994], [-1.573, 5.681, -4.994], [1.573, 5.109, -3.178], [1.573, 3.217, -3.178], [-1.573, 5.109, -3.178], [-1.573, 3.217, -3.178], [0.0, 2.55, -2.27], [0.0, 0.584, -2.27], [0.0, 7.647, -2.27], [0.0, 5.681, -2.27], [0.0, 0.012, -0.454], [0.0, 8.314, -0.454], [0.0, 5.109, -0.454], [0.0, 3.217, -0.454], [1.573, 2.55, 0.454], [-1.573, 5.681, 0.454], [-1.573, 2.55, 0.454], [1.573, 5.681, 0.454], [-1.573, 5.109, 2.27], [-1.573, 3.217, 2.27], [1.573, 5.109, 2.27], [1.573, 3.217, 2.27], [0.0, 7.647, 3.178], [0.0, 5.681, 3.178], [0.0, 2.55, 3.178], [0.0, 0.584, 3.178], [0.0, 5.109, 4.994], [0.0, 3.217, 4.994], [0.0, 0.012, 4.994], [0.0, 8.314, 4.994], [-1.572, 2.555, 5.917], [1.572, 5.69, 5.888], [1.573, 2.551, 5.907], [-1.572, 5.685, 5.89], [1.573, 5.12, 7.7], [-1.568, 5.108, 7.704], [1.576, 3.224, 7.717], [-1.569, 3.212, 7.743], [0.005, 0.598, 8.58], [0.001, 5.691, 8.595], [-0.016, 7.65, 8.653], [0.024, 2.56, 8.658], [-0.001, 10.213, 10.374], [0.01, 5.13, 10.408], [-0.036, 8.324, 10.477], [0.044, 3.242, 10.48], [1.593, 5.737, 11.238], [-1.584, 5.695, 11.263], [1.58, 7.701, 11.299], [1.568, 2.64, 11.626], [-1.566, 2.889, 13.242], [-1.692, 5.159, 13.297], [1.731, 5.593, 13.369], [-0.0, 5.401, 14.376], [-0.051, 7.807, 14.668], [0.061, 2.98, 14.687], [0.01, 0.289, 16.361], [-0.005, 5.396, 16.534], [1.57, 2.848, 17.559], [-1.57, 2.842, 17.502], [-1.594, 5.382, 19.285], [1.605, 5.41, 19.286], [0.008, 2.864, 20.441], [0.002, 7.927, 20.44]]}}], "notes_on_the_results": {"notes": ["in cell 1 the two interfaces together hold much more N than the semiconductor's formula gives, as the search could add and remove atoms; a real contact with less N to draw on could have another barrier", "a negative interface energy may mean that the two crystals gain by reacting, or may come from where a free chemical potential was put in its range. The barrier is that of the arrangements found, and another search could give a different one", "the search could add or remove atoms at the chemical potentials given, as if from a reservoir, and the interface energy includes what that gained; had the two crystals been their only source, with pure elements left over or the alloy's proportions shifted, the same cells would give −1.27 J/m², or less if those elements reacted in turn"]}, "run_times": ["structure search with the learned potential PET-MAD (90 atoms): 279 s on 16 vCPUs (Intel Xeon).", "r²SCAN relaxation in our DFT code (90 atoms): 199 s on 16 vCPUs (AMD EPYC).", "r²SCAN single point in our DFT code (90 atoms): 302 s on 16 vCPUs (AMD EPYC)."]}